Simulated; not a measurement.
{"formula": "InAsO4", "space_group": "I4_1/a", "property": "refractive index and optical absorption", "method": {"name": "r²SCAN by independent particles, moved to HSE06's gap, without excitons, local fields, phonons or spin–orbit coupling", "program": "dft", "known_error": "In our tests on 54 crystals with direct gaps over 1.2 eV, it missed the refractive index measured below the gap by 3% on average, while Abbe numbers were about a quarter too high, and absorption near the edge was often only half the measured."}, "notes": ["The onsets share the error of HSE06's gap. In our tests on 31 oxides and halides of Zn, Cd, Ga, In, Ge, Sn or Sb, HSE06's gap was nearly always narrower than the measured one, by 0.55 eV on average.", "The remaining notes are on the crystal's structure and ground state.", "The gap of an oxide of Zn, Cd, In or tetravalent Sn in r²SCAN is often half the real one."], "values": {"refractive_index_at_long_wavelengths": 1.96, "electronic_permittivity": 3.83, "refractive_index_at_589_nm": 2.0, "refractive_index_at_589_nm_by_polarisation": {"across c": 2.01, "along c": 1.97}, "birefringence_at_long_wavelengths": 0.033, "birefringence_at_589_nm": 0.034, "abbe_number": 32, "onset_of_direct_absorption_at_1_per_μm_eV": 3.49, "onset_above_band_gap_eV": 0.07, "onset_of_direct_absorption_at_10_per_μm_eV": 5.11, "direct_absorption_at_589_nm_per_μm": 0, "efficiency_of_an_ideal_solar_cell_0.5_μm_thick_by_direct_absorption_percent": 1.2}, "structure": {"origin_choice": 2, "cell": {"a": 4.833, "c": 11.182}, "sites": [["In", "4a", 0, 0.25, 0.125], ["As", "4b", 0, 0.25, 0.625], ["O", "16f", 0.163, 0.0055, 0.2971]], "relaxed_in": "r²SCAN", "starting_structure": "a calculated one from the Alexandria database"}, "ground_state": {"method": "r²SCAN", "program": "dft", "energy_above_hull_meV_per_atom": 22, "magnetic_order": "none"}, "notes_on_the_results": {"notes": ["Every transition is moved up by 1.13 eV, which makes the least direct gap 3.45 eV, as in HSE06. The band gap in HSE06 is 3.42 eV, and without phonons nothing is absorbed between the two.", "The transition across r²SCAN's least direct gap, at Γ, is allowed: its Kane energy 2|p|²/m is 2.87 eV, as a mean over polarisations (4.3 across c and 0.00 along c). That is summed over the 2 transitions within about 0.03 eV of the lowest.", "Some polarisation reaches 1 per μm at 3.47 eV, and at 3.92 eV all of them do, a spread of 0.45 eV. By axis, it is first reached at 3.47 eV across c and 3.92 eV along c.", "The remaining notes are on the crystal's structure and ground state.", "The crystal lies 22 meV per atom above another structure of this formula, one from our own calculations in space group Pbcn."]}, "run_times": {"this_property": ["HSE06 single point with band energies (12 atoms, 75 k-points, bands at 6 k-points): 27 s on 16 vCPUs (Intel Xeon).", "r²SCAN single point with independent-particle optics (12 atoms, 128 k-points, 84 bands, k·p interpolation between the k-points): 40 s on 4 vCPUs (Intel Xeon).", "r²SCAN single point with independent-particle optics (12 atoms, 128 k-points, 1 k-point for the optics, 17 empty bands): 14 s on 4 vCPUs (Intel Xeon).", "Together these used 11 vCPU-minutes."]}}